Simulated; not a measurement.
{"material": "amorphous Ba₀.₉La₀.₁O₁.₀₅ on GaN", "family": "amorphous insulators on GaN and silicon carbide", "design": {"channel": "GaN", "host": "Ba", "guest": "La", "share": 0.1, "nitrogen": 0}, "what": "one cell of amorphous Ba₀.₉La₀.₁O₁.₀₅", "formula": "Ba39La4O45", "method": "Quenched from the melt with the learned potential PET-MAD, which also gave the vibrations, and relaxed with its cell in r²SCAN (our DFT code). The gap with vibrations is from one snapshot, so its difference from the gap at rest is noisy. A gap is at Γ. It passes over one filled level for every 20 anions, and up to as many empty ones that are spread over fewer than ten atoms. The optical permittivity is from r²SCAN in VASP.", "check_against_measurements": {"summary": "Barriers for holes were compared with 18 photoemission values from three groups, mostly of simple oxides on GaN. A change of insulator within one group's values was 0.63 eV off, against 1.03 eV for predicting no change, but among the metal oxides alone it was hardly better than predicting no change. Barriers for electrons failed the same check (1.6 eV off, no better than no change), and oxynitrides, the interface's own dipole and the other properties are unchecked.", "properties": {"barrier for holes": {"bar": "missed, with an error in a change of 0.63 eV, where 0.5 was allowed and predicting no change gives 1.03", "least_change_taken_as_resolved": "0.65 eV"}}, "failed": {"barrier for electrons": "an error in a change of 1.63 eV, against a bar of 0.50 and 1.60 for predicting no change"}}, "known_limit": "Against 12 measured cases on GaN and SiC, ten of this method's conduction edges were within about 0.8 eV, as often high as low. MgO's was about 3 eV too low, and that of an oxide of Al and Ti 1.5 eV too high. So a change in the barrier for electrons between insulators was no better than predicting none.", "caveats": ["By our own rule, a cell is partly crystallised if its cations' strongest Bragg peak is over half a perfect crystal's. Glassy ones have 0.15 to 0.4 of it, and some lie between.", "The hybrid's gaps of these glasses can miss those of real films by about 2 eV either way. Silica's is 9.9 eV against a measured 8.9 (Afanas'ev and Stesmans, 2000), and MgO's barriers on GaN are 2.3 eV for holes and 0.1 for electrons, against a measured 1.2 and 2.8 (Supardan and colleagues, 2019)."], "quench_ps": 13.8, "partly_crystallised": false, "gap_ev": {"r2scan": 1.893, "hse06": 2.636, "dielectric_dependent_pbe0": 3.718, "dielectric_dependent_pbe0_with_vibrations": 3.431}, "cations": {"Ba": {"anions_around": 4.513, "median_bond_angstrom": 2.623}, "La": {"anions_around": 5.0, "median_bond_angstrom": 2.399}}, "largest_force_left_ev_angstrom": 0.038, "structure_from_learned_potential": {"lattice_angstrom": [[13.37, 0.0, 0.0], [0.0, 13.37, 0.0], [0.0, 0.0, 13.37]], "sites_fractional": [["Ba", 0.1445, 0.6365, 0.9586], ["O", 0.0551, 0.4498, 0.4071], ["Ba", 0.7651, 0.6981, 0.4968], ["Ba", 0.2877, 0.4927, 0.7251], ["O", 0.6018, 0.0307, 0.9918], ["Ba", 0.8502, 0.6451, 0.1335], ["Ba", 0.1014, 0.2502, 0.4735], ["O", 0.9305, 0.0245, 0.5533], ["O", 0.9222, 0.6005, 0.5781], ["O", 0.6252, 0.1546, 0.7669], ["O", 0.3079, 0.8151, 0.1703], ["Ba", 0.4555, 0.0631, 0.8593], ["O", 0.1871, 0.5143, 0.1064], ["O", 0.0867, 0.789, 0.3522], ["O", 0.4165, 0.1182, 0.3598], ["Ba", 0.1467, 0.9584, 0.7588], ["O", 0.8981, 0.0121, 0.3116], ["O", 0.6591, 0.3952, 0.4242], ["Ba", 0.9493, 0.1381, 0.6972], ["Ba", 0.0232, 0.3778, 0.9577], ["Ba", 0.0185, 0.1285, 0.2156], ["Ba", 0.7057, 0.9847, 0.2825], ["Ba", 0.742, 0.1361, 0.9151], ["Ba", 0.6261, 0.8529, 0.0486], ["O", 0.6038, 0.6465, 0.4415], ["O", 0.3854, 0.8802, 0.4597], ["O", 0.9065, 0.2182, 0.0138], ["O", 0.3979, 0.2456, 0.8199], ["Ba", 0.2202, 0.2237, 0.7382], ["Ba", 0.5731, 0.2181, 0.3995], ["O", 0.5327, 0.5584, 0.1824], ["Ba", 0.683, 0.5222, 0.2885], ["La", 0.5209, 0.2892, 0.712], ["O", 0.7628, 0.4668, 0.121], ["Ba", 0.7951, 0.2795, 0.1546], ["Ba", 0.2378, 0.47, 0.4613], ["Ba", 0.0848, 0.6995, 0.6835], ["O", 0.2485, 0.3572, 0.3097], ["Ba", 0.609, 0.0392, 0.6234], ["La", 0.8565, 0.1248, 0.4408], ["O", 0.4393, 0.9672, 0.7006], ["O", 0.1268, 0.2546, 0.0774], ["O", 0.57, 0.8704, 0.2198], ["Ba", 0.0011, 0.627, 0.4133], ["Ba", 0.0921, 0.3955, 0.2216], ["Ba", 0.4083, 0.9479, 0.2726], ["O", 0.4934, 0.1847, 0.5824], ["O", 0.0944, 0.52, 0.8205], ["O", 0.154, 0.1079, 0.6096], ["O", 0.1437, 0.1064, 0.3531], ["O", 0.4563, 0.4408, 0.6539], ["Ba", 0.5101, 0.4952, 0.4868], ["Ba", 0.2429, 0.9434, 0.0417], ["Ba", 0.3825, 0.8117, 0.6359], ["Ba", 0.5923, 0.4373, 0.0376], ["Ba", 0.2491, 0.7517, 0.4458], ["O", 0.9679, 0.0188, 0.8491], ["O", 0.916, 0.2566, 0.3213], ["O", 0.0564, 0.981, 0.0783], ["Ba", 0.1875, 0.688, 0.2076], ["O", 0.8033, 0.8246, 0.0892], ["O", 0.6552, 0.1551, 0.2291], ["La", 0.0458, 0.1255, 0.9607], ["Ba", 0.8614, 0.3964, 0.4415], ["O", 0.1799, 0.3739, 0.6235], ["O", 0.0537, 0.2594, 0.8263], ["O", 0.6519, 0.261, 0.0194], ["Ba", 0.0857, 0.9637, 0.4729], ["Ba", 0.3013, 0.2421, 0.9958], ["Ba", 0.3473, 0.0654, 0.5284], ["Ba", 0.9708, 0.8637, 0.2174], ["O", 0.2183, 0.0791, 0.8962], ["O", 0.3282, 0.6003, 0.3454], ["O", 0.4447, 0.3134, 0.1069], ["O", 0.3687, 0.0824, 0.0927], ["O", 0.1061, 0.7922, 0.8501], ["O", 0.1916, 0.8484, 0.61], ["Ba", 0.3581, 0.4677, 0.1914], ["Ba", 0.2878, 0.185, 0.2529], ["O", 0.2397, 0.6205, 0.6028], ["Ba", 0.9556, 0.8585, 0.9552], ["La", 0.539, 0.1609, 0.1051], ["Ba", 0.4864, 0.7068, 0.2903], ["Ba", 0.0094, 0.4337, 0.6721], ["O", 0.022, 0.7083, 0.0872], ["O", 0.8344, 0.6448, 0.3304], ["O", 0.6934, 0.0775, 0.4555], ["O", 0.9213, 0.269, 0.5581]]}, "structure_after_r2scan": {"lattice_angstrom": [[13.185, -0.052, 0.113], [-0.052, 13.618, 0.397], [0.113, 0.397, 13.435]], "sites_fractional": [["Ba", 0.1424, 0.624, 0.9554], ["O", 0.0493, 0.4482, 0.4024], ["Ba", 0.7651, 0.7043, 0.4794], ["Ba", 0.285, 0.4898, 0.7221], ["O", 0.5968, 0.0404, 0.9972], ["Ba", 0.8556, 0.6434, 0.1242], ["Ba", 0.1021, 0.2479, 0.4698], ["O", 0.9217, 0.017, 0.5552], ["O", 0.9171, 0.6079, 0.5722], ["O", 0.6169, 0.1519, 0.7647], ["O", 0.328, 0.8184, 0.181], ["Ba", 0.445, 0.0689, 0.8649], ["O", 0.2013, 0.5242, 0.1153], ["O", 0.0906, 0.79, 0.3493], ["O", 0.4175, 0.1165, 0.3618], ["Ba", 0.1702, 0.9517, 0.7633], ["O", 0.8981, 0.0071, 0.317], ["O", 0.6511, 0.3966, 0.4191], ["Ba", 0.9548, 0.1247, 0.6942], ["Ba", 0.008, 0.3639, 0.9549], ["Ba", 0.0203, 0.1268, 0.216], ["Ba", 0.7016, 0.9931, 0.2964], ["Ba", 0.7381, 0.1437, 0.9138], ["Ba", 0.6299, 0.8646, 0.0548], ["O", 0.608, 0.6429, 0.4253], ["O", 0.389, 0.8845, 0.4727], ["O", 0.9032, 0.2026, 0.0149], ["O", 0.3947, 0.2531, 0.8205], ["Ba", 0.2184, 0.2196, 0.7372], ["Ba", 0.569, 0.2214, 0.4008], ["O", 0.5402, 0.5622, 0.1685], ["Ba", 0.6864, 0.5247, 0.2822], ["La", 0.5169, 0.2885, 0.7064], ["O", 0.7713, 0.4623, 0.1173], ["Ba", 0.7969, 0.2757, 0.1544], ["Ba", 0.2312, 0.4729, 0.4568], ["Ba", 0.0798, 0.6969, 0.6814], ["O", 0.2453, 0.3555, 0.3156], ["Ba", 0.5924, 0.0402, 0.6288], ["La", 0.8548, 0.1209, 0.4437], ["O", 0.409, 0.9672, 0.7147], ["O", 0.122, 0.2613, 0.0757], ["O", 0.5796, 0.8773, 0.2266], ["Ba", 0.004, 0.6257, 0.4111], ["Ba", 0.0917, 0.3994, 0.2197], ["Ba", 0.4156, 0.95, 0.2873], ["O", 0.4788, 0.1863, 0.5858], ["O", 0.09, 0.5144, 0.816], ["O", 0.1458, 0.1049, 0.6155], ["O", 0.144, 0.1062, 0.3589], ["O", 0.4648, 0.4479, 0.6604], ["Ba", 0.5083, 0.5003, 0.486], ["Ba", 0.2521, 0.9537, 0.0589], ["Ba", 0.3716, 0.8111, 0.6442], ["Ba", 0.5984, 0.4387, 0.0335], ["Ba", 0.2549, 0.7522, 0.4438], ["O", 0.994, 0.012, 0.8475], ["O", 0.9196, 0.2538, 0.319], ["O", 0.0592, 0.9793, 0.0847], ["Ba", 0.193, 0.6938, 0.2032], ["O", 0.8092, 0.8195, 0.0751], ["O", 0.6528, 0.1598, 0.2325], ["La", 0.0486, 0.1179, 0.9592], ["Ba", 0.8599, 0.3875, 0.4359], ["O", 0.1815, 0.3736, 0.6231], ["O", 0.0455, 0.2585, 0.8206], ["O", 0.6547, 0.2654, 0.0154], ["Ba", 0.0783, 0.9572, 0.4734], ["Ba", 0.3006, 0.2516, 0.9971], ["Ba", 0.3353, 0.0629, 0.5302], ["Ba", 0.9602, 0.86, 0.2207], ["O", 0.2251, 0.0843, 0.9032], ["O", 0.3293, 0.6036, 0.3429], ["O", 0.4464, 0.3185, 0.1075], ["O", 0.3654, 0.0936, 0.1013], ["O", 0.1179, 0.7813, 0.8453], ["O", 0.1869, 0.8475, 0.6059], ["Ba", 0.365, 0.468, 0.196], ["Ba", 0.2899, 0.1897, 0.2558], ["O", 0.2345, 0.6186, 0.5965], ["Ba", 0.9706, 0.8528, 0.9565], ["La", 0.538, 0.1663, 0.1067], ["Ba", 0.4865, 0.7065, 0.2703], ["Ba", 0.0095, 0.4261, 0.6734], ["O", 0.0305, 0.7067, 0.0851], ["O", 0.842, 0.6501, 0.3186], ["O", 0.6861, 0.0811, 0.4649], ["O", 0.9192, 0.2578, 0.5525]]}, "run_times": ["r²SCAN and HSE06 on the channel's crystal in our DFT code (4 atoms): 11 s on 16 vCPUs (Intel Xeon).", "melt, quench and vibrations of the glass with PET-MAD, 6 runs (88 atoms): 1,085 to 1,331 s each on 4 vCPUs (AMD EPYC).", "r²SCAN relaxation of the glass in our DFT code, 6 runs (88 atoms): 281 to 1,366 s each on 16 vCPUs (AMD EPYC, Intel Xeon).", "levels of the glass in our DFT code, once with HSE06 and twice with dielectric-dependent PBE0, 6 runs (88 atoms): 276 to 841 s each on 16 vCPUs (AMD EPYC, Intel Xeon).", "melt and quench of the insulator on the channel with PET-MAD, 10 runs (269 atoms): 839 to 2,371 s each on 16 vCPUs (AMD EPYC).", "r²SCAN relaxation of the stack in our DFT code, 10 runs (359 atoms): 612 to 1,349 s each on 16 vCPUs (AMD EPYC, Intel Xeon)."]}